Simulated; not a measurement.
{"formula": "LiCo6Ge6", "space_group": "P6/mmm", "property": "electric field gradients and quadrupole couplings", "method": {"name": "r²SCAN", "program": "dft", "known_error": "In our tests on 74 crystals, 83 quadrupole couplings of various elements lay typically 10% from the measured ones, and within 25% four times in five, though small ones can be far off."}, "notes": ["The gradients are for atoms at rest. Vzz is the tensor's principal value of largest size. A coupling is the size of eQVzz/h, for the isotope's tabulated quadrupole moment Q (Stone, IAEA, INDC(NDS)-0833, 2021). A site's number counts its element's sites in the structure's order.", "The remaining notes are on the crystal's structure and ground state.", "r²SCAN puts the magnetic metals Cr, Fe and Co too low in energy beside many of their compounds, so one that has been made can seem unstable, most of all where that element is among its competing phases."], "caution": "Some of these results are doubtful; see the notes after them.", "structure": {"cell": {"a": 5.008, "c": 7.55}, "sites": [["Li", "1a", 0, 0, 0], ["Co", "6i", 0.5, 0, 0.2501], ["Ge", "2c", "1/3", "2/3", 0], ["Ge", "2d", "1/3", "2/3", 0.5], ["Ge", "2e", 0, 0, 0.3311]], "relaxed_in": "r²SCAN", "starting_structure": "a measured one from the Crystallography Open Database"}, "values": {"sites": {"Li": {"Vzz_1e21_V_per_m2": -0.02}, "Co": {"Vzz_1e21_V_per_m2": 3.14, "asymmetry": 0.36, "Vzz_axis": "along c", "isotope": "59Co", "quadrupole_coupling_size_MHz": 31.9, "highest_NQR_line_MHz": 6.74}, "Ge1": {"Vzz_1e21_V_per_m2": -14.9, "asymmetry": 0.0, "isotope": "73Ge", "quadrupole_coupling_size_MHz": 70.6, "highest_NQR_line_MHz": 11.8}, "Ge2": {"Vzz_1e21_V_per_m2": -15.9, "asymmetry": 0.0, "isotope": "73Ge", "quadrupole_coupling_size_MHz": 75.5, "highest_NQR_line_MHz": 12.6}, "Ge3": {"Vzz_1e21_V_per_m2": -3.72, "asymmetry": 0.0, "isotope": "73Ge", "quadrupole_coupling_size_MHz": 17.6, "highest_NQR_line_MHz": 2.93}}}, "ground_state": {"method": "r²SCAN", "program": "dft", "energy_above_hull_meV_per_atom": 20, "magnetic_order": "none"}, "notes_on_the_results": {"notes": ["At Co, a coarser mesh of k-points changes the gradient by 6%.", "By Löwdin's projections, Co's d orbitals hold 8.01 electrons, and dxy + dx²−y² − (dxz + dyz)/2 − dz² is −0.02, with z along the axis of Vzz. These counts move charge from anions to cations, so they compare only between sites with like neighbours, and to about 0.03 electron. A positive imbalance makes Vzz more positive, but uneven p orbitals, which aren't counted, often outweigh it.", "At Li, Ge1, Ge2 and Ge3, a coarser mesh of k-points may change the gradient by up to a quarter, or by 0.04 × 10²¹ V/m² where it is small.", "At Li the asymmetry comes out as 0.00, and 7Li's coupling and highest NQR line as 0.016 and 0.008 MHz. Only Vzz is given as a value, and it shows only that the gradient is near zero, since in a metal so small a one may be mostly the k-mesh's noise."]}, "run_times": {"this_property": ["r²SCAN single point with electric field gradients (13 atoms, 1,521 k-points): 14 s on 16 vCPUs (AMD EPYC).", "r²SCAN single point with electric field gradients (13 atoms, 700 k-points): 24 s on 4 vCPUs (AMD EPYC).", "r²SCAN single point (13 atoms, 700 k-points): 31 s on 4 vCPUs (AMD EPYC).", "Together these used 7.4 vCPU-minutes."]}}